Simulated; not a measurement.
{"formula": "C16Cl6F4", "space_group": "P2_1/c", "property": "Bader charges", "method": {"name": "r²SCAN+rVV10, with Bader's analysis of the density", "program": "our DFT code", "known_error": "In our tests on over 100 crystals, our DFT code's and VASP's mean charges of an element differed by 0.01 e in the median, and by about 0.3 e at most, in perchlorates, where our DFT code's match a calculation with all the electrons."}, "notes": ["Sites are numbered by element in the order of the structure's list, and are given only where an element's atoms differ by 0.05 e or more.", "A Bader charge is not an oxidation state: in a salt it's usually smaller, and in an alloy it also counts how the atoms share the space.", "Our own script averages the atoms' charges, and gives any maximum of the density on a bond between two like atoms of a non-metal or metalloid to those atoms.", "The remaining notes are on the crystal's structure and ground state.", "In a crystal of molecules, the gap in r²SCAN+rVV10 was typically 35 to 45% narrower than by G₀W₀ in our tests."], "structure": {"cell": {"a": 11.001, "b": 4.725, "c": 15.196, "beta": 114.18}, "sites": [["C", "4e", 0.0015, 0.2193, 0.0895], ["C", "4e", 0.046, 0.5716, 0.9856], ["C", "4e", 0.093, 0.5812, 0.3859], ["C", "4e", 0.1413, 0.1593, 0.1345], ["C", "4e", 0.1857, 0.5077, 0.0326], ["C", "4e", 0.2278, 0.6393, 0.4315], ["C", "4e", 0.2298, 0.201, 0.6077], ["C", "4e", 0.2727, 0.6571, 0.0032], ["Cl", "4e", 0.2033, 0.5936, 0.7232], ["Cl", "4e", 0.3387, 0.4579, 0.4007], ["Cl", "4e", 0.3961, 0.2176, 0.1672], ["F", "4e", 0.0591, 0.1162, 0.8176], ["F", "4e", 0.4032, 0.6138, 0.0426]], "relaxed_in": "r²SCAN+rVV10", "starting_structure": "a calculated one from the Materials Cloud three-dimensional crystals database, as copied in the data set Massive Atomic Diversity"}, "values": {"mean_charges_e": {"C": 0.23, "Cl": -0.16, "F": -0.68}, "charges_of_unlike_sites_e": {"C1": 0.07, "C2": 0.03, "C3": 0.61, "C4": 0.13, "C5": 0.07, "C6": 0.16, "C7": 0.14, "C8": 0.62}, "mean_basin_volumes_Å3": {"C": 8.6, "Cl": 27.3, "F": 14.3}}, "ground_state": {"method": "r²SCAN+rVV10", "program": "our DFT code", "energy_above_hull_meV_per_atom": 174, "magnetic_order": "none"}, "run_times": {"this_property": ["Our DFT code, r²SCAN+rVV10 single point with Bader charges (52 atoms, 60 k-points): 58 s on 16 vCPUs (Intel Xeon)."]}}